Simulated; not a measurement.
{"formula": "YSbBr6", "space_group": "C2", "property": "one free layer's structure and bands, and the energy to peel it off the crystal", "method": {"name": "r²SCAN+rVV10, with HSE06 for the gap that is marked so", "program": "dft", "known_error": "In our tests its exfoliation energies lay within the wide scatter of measurements for three crystals and 35% under the one measurement for a fourth, the gaps of 11 monolayers were on average a fifth narrower than tunnelling spectra give on a substrate (which itself narrows them), and the ionisation energies of three dichalcogenides were within 0.15 eV of the usual values on a substrate, so that with the narrow gaps their affinities came out 0.4 to 0.6 eV too large, while wide-gap BN's ionisation energy was 1.5 eV too small. Those tests were all without HSE06."}, "notes": ["The layer's other figures leave out spin–orbit coupling.", "The shortest contact between the crystal's layers is Br–Br.", "The layer was relaxed with about 14 Å of vacuum between its images, keeping its symmetry, and wasn't tested for distortions or unstable vibrations. Its cell is converged to about 0.3% by its stress, with any steps made between relaxations in fixed cells.", "The space group and the ground state are the bulk crystal's, as are the sizes of the errors in the later notes, though their warnings about the method hold for the layer too.", "The remaining notes are on the crystal's structure and ground state.", "The gap of a halide in r²SCAN+rVV10 is typically 25 to 35% too narrow, by our tests.", "With spin–orbit coupling a gap in r²SCAN+rVV10 is usually too narrow, so it needn't be nearer the real one than the gap without."], "caution": "Some of these results are doubtful; see the notes after them.", "values": {"exfoliation_energy_meV_per_Å2": 10.6, "exfoliation_energy_meV_per_atom": 57, "layer_band_gap_eV": 3.61, "layer_gap_is_direct": null, "layer_least_direct_gap_eV": 3.66, "layer_least_direct_gap_at": "a point 0.5 of the way from Γ to K", "layer_band_gap_hse06_eV": 4.08, "layer_band_gap_with_spin_orbit_eV": 3.29, "layer_ionisation_energy_eV": 7.01, "layer_electron_affinity_eV": 3.41, "layer_magnetic_order": "none", "layer_thickness_between_outermost_nuclei_Å": 3.2, "layer_strain_when_freed_percent": {"least": 0.2, "greatest": 0.3}, "layer_spacing_in_the_crystal_Å": 6.34, "shortest_contact_between_layers_Å": 3.9}, "structure": {"free_layer": {"layer_group_in_its_standard_setting": "p312", "cell": {"a": 7.064, "b": 7.064, "gamma": 120.0}, "columns": ["element", "x", "y", "height_Å"], "atoms": [["Y", 0.3333, 0.6667, 0.0], ["Sb", 0.0, 0.0, 0.0], ["Br", 0.0157, 0.6808, -1.6], ["Br", 0.3192, 0.3349, -1.6], ["Br", 0.6651, 0.9843, -1.6], ["Br", 0.0157, 0.3349, 1.6], ["Br", 0.3192, 0.9843, 1.6], ["Br", 0.6651, 0.6808, 1.6]], "relaxed_in": "r²SCAN+rVV10"}, "bulk_crystal": {"cell": {"a": 7.051, "b": 12.199, "c": 6.752, "beta": 110.18}, "sites": [["Y", "2a", 0, 0, 0], ["Sb", "2a", 0, 0.3328, 0], ["Br", "4c", 0.236, 0.1654, 0.2552], ["Br", "4c", 0.2452, 0.995, 0.7507], ["Br", "4c", 0.2468, 0.3388, 0.7505]], "relaxed_in": "r²SCAN+rVV10", "starting_structure": "a calculated one from the Open Quantum Materials Database"}}, "ground_state": {"method": "r²SCAN+rVV10", "program": "dft", "energy_above_hull_meV_per_atom": 9, "magnetic_order": "none"}, "notes_on_the_results": {"notes": ["The layer's gap comes out indirect, with its valence top at a point 0.5 of the way from Γ to K and its conduction bottom at Γ, but by under 0.1 eV, too little for the method to settle.", "In HSE06, by the DFT code, at the same positions and without spin–orbit coupling, the layer's gap is 4.08 eV, direct or nearly so. The crystal's gap in HSE06 is 3.76 eV.", "In the DFT code's r²SCAN+rVV10, the layer's gap is 3.29 eV with spin–orbit coupling and 3.61 eV without."]}, "run_times": {"this_property": ["r²SCAN+rVV10 single point, 9 runs (8 atoms): from 13 s to 25 s (both of those: 80 k-points) on 4 vCPUs (Intel Xeon), summing to 2.9 min.", "r²SCAN+rVV10 relaxation in a fixed cell, 4 runs (8 atoms, 16 k-points, cell with vacuum): from 10 s (4 steps) to 11 s (5 steps) on 16 vCPUs (Intel Xeon), summing to 41 s.", "r²SCAN+rVV10 single point with band energies, 4 runs (8 atoms, cell with vacuum): from 11 s (12 k-points, bands at 29 k-points) to 20 s (16 k-points, bands at 45 k-points) on 16 vCPUs (Intel Xeon), summing to 63 s.", "HSE06 single point with band energies, 2 runs (8 atoms): 21 s (3×3×3 k-mesh, bands at 6 k-points) and 94 s (12 k-points, bands at 4 k-points, cell with vacuum) on 16 vCPUs (Intel Xeon).", "r²SCAN+rVV10+SOC single point with band energies, 2 runs (8 atoms, 12 k-points, cell with vacuum): 22 s (bands at 11 k-points) and 37 s (with a search for the band edges over many further k-points) on 16 vCPUs (Intel Xeon).", "Together these used 86 vCPU-minutes."]}}